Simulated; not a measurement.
{"formula": "Na2AgPbF8", "space_group": "Cmmm", "property": "band gap", "method": {"name": "HSE06, without phonons or spin–orbit coupling, but for the values that name the coupling", "program": "dft", "known_error": "We have no test on such magnets, and in our tests on 44 magnetic insulators of 3d metals HSE06 missed the measured gap by 0.7 eV on average."}, "notes": ["Whether the gap is direct is judged in the zone of the magnetic cell, which is twice as large as the crystal's primitive cell and folds its bands.", "That is with the moments along c, and is only an estimate, since a magnet's band edges may be other states in the two methods.", "The remaining notes are on the crystal's structure and ground state.", "r²SCAN can choose the wrong magnetic order, or give one to a crystal that really has none."], "structure": {"cell": {"a": 6.941, "b": 7.295, "c": 7.078}, "sites": [["Na", "4k", 0, 0, 0.2414], ["Ag", "2b", 0.5, 0, 0], ["Pb", "2c", 0.5, 0, 0.5], ["F", "4g", 0.2104, 0, 0], ["F", "4h", 0.2035, 0, 0.5], ["F", "8n", 0, 0.3114, 0.278]], "relaxed_in": "r²SCAN", "starting_structure": "a calculated one from the Alexandria database"}, "values": {"band_gap_eV": 3.02, "gap_type": "indirect", "least_direct_gap_eV": 3.05, "band_gap_with_spin_orbit_eV": 3.0, "sizes_of_the_largest_moments_within_atomic_spheres_μB": {"Ag": 0.58, "F": 0.12}}, "ground_state": {"method": "r²SCAN", "program": "dft", "energy_above_hull_meV_per_atom": 32, "band_gap_eV": 1.31, "band_gap_with_spin_orbit_eV": 1.29, "magnetic_order": "antiferromagnetic"}, "notes_on_the_results": {"notes": ["The gap with spin–orbit coupling is HSE06's, less the 0.02 eV that the coupling takes from the gap in r²SCAN on this structure.", "The remaining notes are on the crystal's structure and ground state.", "The crystal's relaxation began in space group P-1 with 12 atoms in the primitive cell, and ended within 0.03 Å of the higher symmetry of space group Cmmm."]}, "run_times": {"this_property": ["HSE06 single point with band energies (24 atoms, 24 k-points, bands at 8 k-points, spin-polarised): 1.8 min on 16 vCPUs (Intel Xeon)."]}}